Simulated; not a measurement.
{"formula": "SrCa4Au5", "space_group": "P4/mmm", "property": "orbital make-up of the electronic states", "method": {"name": "r²SCAN, with Löwdin's projections of the states", "program": "our DFT code", "known_error": "In our tests on 61 crystals, our DFT code and VASP agreed within 0.05 eV on a centre and 1 point on a share nine times in ten, but another choice of orbitals often changes a share by 10 to 60% of itself, and typically moves a centre by 0.1 eV, or by 0.3 for an early metal's d and 0.7 for a metal's p."}, "notes": ["Our DFT code projects the states on free atoms' orbitals, made orthogonal by Löwdin's method, and our own script averages over energy, so counts and shares are approximate.", "A shell's centre is the mean energy of the middle 80% of its filled states, over all its element's atoms, and its marks are the means around their 10% and 90% points. Its count includes its share of the bonds, so a formally empty shell has one too.", "Energies are from the Fermi level, and states are counted down to −12 eV. A shell may have gaps between its marks, so its centre is a mean and needn't be a level. Weight in a distant band can pull a mark far out, and the centre too.", "Densities of states are of both spins, and are converged to about 5%, except beside narrow peaks and in dips. Those at the Fermi level are averaged over about 0.1 eV, so beside a steep edge they take in its tail.", "The empty d shells of Sr and Ca are projected on for the shares, and not for the counts.", "The d shells of Sr and Ca are wide enough to take in part of the neighbours' states, so their weight at the Fermi level can be too high.", "These states are calculated without spin–orbit coupling, which would split Au 5d."], "caution": "Some of these results are doubtful; see the notes after them.", "values": {"filled_shells": {"Au 5d": {"electrons_per_atom": 9.9, "centre_eV": -4.72, "lower_mark_eV": -5.2, "upper_mark_eV": -4.1}}, "states_at_the_fermi_level_per_eV_per_atom": 0.66, "mean_states_per_eV_per_atom_in_ranges_from_the_fermi_level": {"−1.5 to 0 eV": 0.31, "−0.3 to 0 eV": 0.63, "0 to 0.3 eV": 0.67, "0 to 1.5 eV": 0.55}, "shares_at_the_fermi_level_percent": {"Ca 3d": 40, "Sr 4d": 13, "Au 5d": 4, "the rest": 43}, "states_at_the_fermi_level_per_eV_per_atom_of_its_element": {"Sr 4d": 0.86, "Ca 3d": 0.66, "Au 5d": 0.049}}, "structure": {"cell": {"a": 3.659, "c": 18.087}, "sites": [["Sr", "1a", 0, 0, 0], ["Ca", "2g", 0, 0, 0.2065], ["Ca", "2g", 0, 0, 0.4021], ["Au", "1d", 0.5, 0.5, 0.5], ["Au", "2h", 0.5, 0.5, 0.1125], ["Au", "2h", 0.5, 0.5, 0.3037]], "relaxed_in": "r²SCAN", "starting_structure": "a calculated one from the Alexandria database"}, "ground_state": {"method": "r²SCAN", "program": "our DFT code", "energy_above_hull_meV_per_atom": 46, "magnetic_order": "none"}, "notes_on_the_results": {"notes": ["Within 1.5 eV of the Fermi level the density of states, per eV and atom and averaged over about 0.1 eV, is highest (0.68) at +0.20 eV. Within 1.5 eV of the Fermi level it is lowest (0.11) at the lower end of that range.", "The rest of the states lies in shells that aren't named, such as most elements' outer s, or in no orbital, as between the atoms. At the Fermi level it is so large that the named shells are a poor description. Most metals' empty p shells aren't projected on, so their neighbours' counts and shares take in part of that weight."]}, "run_times": {"this_property": ["Our DFT code, r²SCAN single point with density of states, 2 runs (10 atoms, 300 k-points, 1,296-point k-mesh for the density of states): 20 to 21 s each on 16 vCPUs (AMD EPYC).", "Of these, the runs added for the analysis of the shells (methods run: r²SCAN) used 5.3 vCPU-minutes.", "Of these, the runs added for the analysis of the Fermi level (methods run: r²SCAN) used 5.6 vCPU-minutes.", "A calculation may also rest on runs that weren't added for it."]}}